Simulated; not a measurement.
{"formula": "Y3RhCu2", "space_group": "P-3m1", "property": "electric field gradients and quadrupole couplings", "method": {"name": "r²SCAN", "program": "dft", "known_error": "In our tests on 74 crystals, 83 quadrupole couplings of various elements lay typically 10% from the measured ones, and within 25% four times in five, though small ones can be far off."}, "notes": ["The gradients are for atoms at rest. Vzz is the tensor's principal value of largest size. A coupling is the size of eQVzz/h, for the isotope's tabulated quadrupole moment Q (Stone, IAEA, INDC(NDS)-0833, 2021). A site's number counts its element's sites in the structure's order."], "caution": "Some of these results are doubtful; see the notes after them.", "structure": {"cell": {"a": 4.868, "c": 5.988}, "sites": [["Y", "1a", 0, 0, 0], ["Y", "2d", "1/3", "2/3", 0.3381], ["Rh", "1b", 0, 0, 0.5], ["Cu", "2d", "1/3", "2/3", 0.8398]], "relaxed_in": "r²SCAN", "starting_structure": "a calculated one from the Alexandria database"}, "values": {"sites": {"Y1": {"Vzz_1e21_V_per_m2": -2.87, "asymmetry": 0.0}, "Y2": {"Vzz_1e21_V_per_m2": 1.09, "asymmetry": 0.0}, "Rh": {"Vzz_1e21_V_per_m2": -1.54, "asymmetry": 0.0}, "Cu": {"Vzz_1e21_V_per_m2": -0.09, "asymmetry": 0.0, "Vzz_axis": "along c (towards a neighbouring Y)", "isotope": "63Cu", "quadrupole_coupling_size_MHz": 0.503, "highest_NQR_line_MHz": 0.252}}}, "ground_state": {"method": "r²SCAN", "program": "dft", "energy_above_hull_meV_per_atom": 23, "magnetic_order": "none"}, "notes_on_the_results": {"notes": ["By Löwdin's projections, Cu's d orbitals hold 9.71 electrons, and dxy + dx²−y² − (dxz + dyz)/2 − dz² is 0.00, with z along the axis of Vzz. These counts move charge from anions to cations, so they compare only between sites with like neighbours, and to about 0.03 electron. A positive imbalance makes Vzz more positive, but uneven p orbitals, which aren't counted, often outweigh it.", "At Y1, Y2 and Rh, a coarser mesh of k-points may change the gradient by up to a quarter, or by 0.04 × 10²¹ V/m² where it is small."]}, "run_times": {"this_property": ["r²SCAN single point with electric field gradients (6 atoms, 3,888 k-points): 15 s on 16 vCPUs (AMD EPYC).", "r²SCAN single point with electric field gradients (6 atoms, 1,764 k-points): 28 s on 4 vCPUs (AMD EPYC).", "r²SCAN single point (6 atoms, 900 k-points): 15 s on 4 vCPUs (AMD EPYC).", "Together these used 6.9 vCPU-minutes."]}}